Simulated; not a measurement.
{"formula": "BeZnSn2As4", "space_group": "I-4", "property": "effective masses", "method": {"name": "r²SCAN without spin–orbit coupling or phonons, as the bare bands' conductivity masses, averaged over each edge's carriers at 300 K", "program": "The DFT code and BoltzTraP2 26.3.1", "known_error": "In our tests against HSE06 with spin–orbit coupling, r²SCAN's mean masses were 8% off for the electrons of 12 semiconductors and 13% off for the holes of nine, which were mostly too light."}, "notes": ["A carrier's mass is the harmonic mean over directions.", "The distance to the next band is the least at one k-point, among the states within 0.1 eV of the edge.", "Spin–orbit coupling on its heavy atoms can change the masses markedly.", "Spin–orbit coupling splits a degenerate valence top, and can make the holes' density-of-states mass lighter.", "The remaining notes are on the crystal's structure and ground state.", "With spin–orbit coupling a gap in r²SCAN is usually too narrow, so it needn't be nearer the real one than the gap without."], "structure": {"cell": {"a": 5.73, "c": 11.554}, "sites": [["Be", "2a", 0, 0, 0], ["Zn", "2c", 0, 0.5, 0.25], ["Sn", "2b", 0, 0, 0.5], ["Sn", "2d", 0, 0.5, 0.75], ["As", "8g", 0.2119, 0.2363, 0.1197]], "relaxed_in": "r²SCAN", "starting_structure": "a calculated one from the Open Quantum Materials Database"}, "values": {"electron_mass_mₑ": 0.1, "electron_masses_by_direction_mₑ": {"in the ab plane": 0.094, "along c": 0.13}, "electron_density_of_states_mass_mₑ": 0.097, "effective_density_of_conduction_states_at_300_K_per_cm3": 7.6e+17, "conduction_bottom_at": "Γ", "distance_to_the_next_conduction_band_eV": 0.22, "hole_mass_mₑ": 0.32, "hole_masses_by_direction_mₑ": {"in the ab plane": 0.3, "along c": 0.37}, "hole_density_of_states_mass_mₑ": 0.78, "effective_density_of_valence_states_at_300_K_per_cm3": 1.7e+19, "valence_top_at": "Γ", "distance_to_the_next_valence_band_eV": 0.0}, "ground_state": {"method": "r²SCAN", "program": "dft", "energy_above_hull_meV_per_atom": 5, "magnetic_order": "none"}, "notes_on_the_results": {"notes": ["Two bands meet at the valence top.", "The remaining notes are on the crystal's structure and ground state.", "At its size, the gap in r²SCAN is typically 20 to 40% too narrow, by our tests, and can be under half the real one."]}, "run_times": {"this_property": ["r²SCAN single point with band energies (8 atoms, 128 k-points, bands at 39 k-points): 16 s on 4 vCPUs (AMD EPYC).", "r²SCAN single point with band energies, 5 runs (8 atoms, 128 k-points): from 14 s (bands at 200 k-points) to 20 s (bands at 320 k-points) on 16 vCPUs (AMD EPYC), summing to 86 s.", "BoltzTraP2, band interpolation and Boltzmann transport (8 atoms, 5 bands, 732 irreducible k-points): 24 s on 4 vCPUs (AMD EPYC).", "Together these used 26 vCPU-minutes."]}}